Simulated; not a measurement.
{"material": "MgS₀.₈₇₅Se₀.₁₂₅/GaAs on GaAs(110)", "family": "junctions between semiconductors of different families", "design": {"substrate": "GaAs", "face": "110", "first": "MgS0.875Se0.125", "second": "GaAs"}, "method": "VASP, version 6.6.1. Each layer is strained to the substrate's lattice and relaxed in r²SCAN+rVV10, an alloy as one quasirandom cell of 32 atoms. Its band edges are HSE06's, plus the shift that spin–orbit coupling gives the valence edge at Γ in r²SCAN. An alloy's conduction edge is the centre of its lowest valley, by our own unfolding of the cell's states. A cubic alloy's valence edge comes from the centre of its cell's three top levels, which our own code splits again by the standard three-band formula, with the parent crystals' calculated splitting under that strain and the cell's own strength of spin–orbit coupling. A superlattice of the two, of 24 to 128 atoms and relaxed in r²SCAN, lines them up by the electrostatic potential at its inner atoms. Our own optimiser moves the atoms, and a step whose electrons don't converge is discarded and repeated with another algorithm.", "check_against_measurements": {"summary": "Against 14 measured junctions between families, the barrier for holes missed by 0.38 eV on average and by up to 0.75. Ten have germanium or its tin alloy as one side, six of them from one laboratory, and all ten steps came out too large in size. Only two join a III–V to a II–VI, and both came out about 0.2 eV too small. The other two, with silicon and copper chloride, came out 0.6 eV too small, and silicon-rich layers were left out of these rules after that was seen. Ten were measured on (001), where the offset depends on the interface's make-up, and all were calculated on (110). Barriers for electrons missed by 0.34 on average, their changes were no better than predicting none, and the gaps weren't scored.", "properties": {"barrier for holes": {"bar": "missed, with values 0.38 eV off on average against a bar of 0.34, though its error in a change is 0.17 where predicting no change has 0.49", "least_change_taken_as_resolved": "0.65 eV"}}, "failed": {"barrier for electrons": "an error in a change of 0.34 eV, against a bar of 0.17 and 0.33 for predicting no change"}}, "no_result": "The relaxation of MgS₀.₈₇₅Se₀.₁₂₅ did not settle in 14 steps.", "run_times": ["a step, with no result: 3,140 s on 16 vCPUs (AMD EPYC).", "r²SCAN+rVV10 relaxation of a strained layer in VASP (4 atoms): 31 s on 16 vCPUs (AMD EPYC)."]}